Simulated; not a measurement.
{"formula": "SrTiF6·2H2O", "space_group": "P2_1/c", "property": "effective masses", "method": {"name": "r²SCAN without spin–orbit coupling or phonons, as the bare bands' conductivity masses, averaged over each edge's carriers at 300 K", "program": "The DFT code and BoltzTraP2 26.3.1"}, "notes": ["A carrier's mass is the harmonic mean over directions.", "The distance to the next band is the least at one k-point, among the states within 0.1 eV of the edge.", "A density-of-states mass gives the effective density of states at 300 K, and can lie under the conductivity mass where a band isn't parabolic.", "Values are capped at 50 mₑ. A heavier mass is only rough, and the interpolation's noise can make it far too light.", "Coordinates of k are in the reciprocal axes of the conventional cell.", "The remaining notes are on the crystal's structure and ground state.", "In a wide-gap oxide of Ti, V, Nb, Ta, Mo or W, the gap in r²SCAN is typically 0 to 15% below the measured edge of absorption, by our tests."], "caution": "Some of these results are doubtful; see the notes after them.", "structure": {"cell": {"a": 5.995, "b": 9.722, "c": 11.748, "beta": 110.55}, "sites": [["Sr", "4e", 0.2247, 0.1821, 0.0496], ["Ti", "4e", 0.1368, 0.5361, 0.23], ["O", "4e", 0.2047, 0.5852, 0.5906], ["O", "4e", 0.4411, 0.7003, 0.0127], ["H", "4e", 0.226, 0.6018, 0.6753], ["H", "4e", 0.3115, 0.6493, 0.571], ["H", "4e", 0.3245, 0.6509, 0.9456], ["H", "4e", 0.4737, 0.642, 0.0832], ["F", "4e", 0.002, 0.6555, 0.3137], ["F", "4e", 0.0084, 0.6385, 0.0886], ["F", "4e", 0.1443, 0.5673, 0.8131], ["F", "4e", 0.2741, 0.0585, 0.8776], ["F", "4e", 0.2767, 0.0898, 0.6565], ["F", "4e", 0.4128, 0.6474, 0.2689]], "relaxed_in": "r²SCAN", "starting_structure": "a calculated one from the Materials Project"}, "values": {"electron_mass_mₑ": "over 50", "electron_masses_by_direction_mₑ": {"at 2° from a": "over 50", "along b": "over 50", "at 2° from the normal to the ab plane": "over 50"}, "electron_density_of_states_mass_mₑ": 45, "effective_density_of_conduction_states_at_300_K_per_cm3": 7.7e+21, "conduction_bottom_at": "Γ", "distance_to_the_next_conduction_band_eV": 0.0, "hole_mass_mₑ": 45, "hole_masses_by_direction_mₑ": {"at 4° from a": 24, "along b": 49, "at 4° from the normal to the ab plane": "over 50"}, "hole_density_of_states_mass_mₑ": 21, "effective_density_of_valence_states_at_300_K_per_cm3": 2.5e+21, "valence_top_at": "zone-boundary point k = (0.5, 0.5, 0)", "distance_to_the_next_valence_band_eV": 0.0}, "ground_state": {"method": "r²SCAN", "program": "dft", "energy_above_hull_meV_per_atom": 0, "magnetic_order": "none"}, "notes_on_the_results": {"notes": ["Electrons, whose edge lies at Γ: 120 mₑ at 2° from a, 270 along b and 450 at 2° from the normal to the ab plane, with a harmonic mean of 210. Their density-of-states mass, with all bands and valleys, is 45.3 mₑ. At the edge's own wavevector, the next band lies 0.01 eV higher. Among the states within 0.1 eV of the edge, that vertical distance falls to zero.", "Holes, whose edge lies at the zone-boundary point k = (0.5, 0.5, 0): 23.5 mₑ at 4° from a, 48.8 along b and 260 at 4° from the normal to the ab plane, with a harmonic mean of 44.8. Their density-of-states mass, with all bands and valleys, is 21.4 mₑ. Two bands meet at the edge, to within 5 meV.", "A check of the slopes at some points suggests that the interpolation makes the electrons about 11% too heavy."], "on_the_method": {"known_error": "We have no test on bands as narrow as its electrons' and holes', whose masses depend strongly on the functional, and whose real carriers often hop as small polarons."}}, "run_times": {"this_property": ["r²SCAN single point with band energies, 5 runs (56 atoms, 16 k-points): from 11 s (bands at 1 k-point) to 93 s (bands at 320 k-points) on 16 vCPUs (AMD EPYC), summing to 4.1 min.", "BoltzTraP2, band interpolation and Boltzmann transport (56 atoms, 20 bands, 64 irreducible k-points): 4 s on 4 vCPUs (AMD EPYC).", "Together these used 66 vCPU-minutes."]}}